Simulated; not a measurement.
{"formula": "Sc2Mg2Cu", "space_group": "I4/mmm", "property": "electron–phonon coupling and superconductivity", "method": {"name": "An attempt at harmonic phonons and their coupling to the electrons by linear response in r²SCAN, without spin–orbit coupling, and then at the isotropic Eliashberg equations, with an assumed μ* of 0.13, the conventional value (arXiv:cond-mat/9604124), which we take at the phonons' root mean square energy", "program": "dft", "known_error": "In our tests, several metals that have been made had an imaginary phonon in PBEsol, and of the 48 that didn't, three had one in r²SCAN."}, "notes": ["The DFT code relaxed the crystal again in r²SCAN, where its volume is the same. Linear response gave its harmonic phonons and their coupling to the electrons, on a mesh that stands for a supercell 15 Å wide. The electrons' smearing of 0.4 eV, with which the phonons were calculated, can hide a weak charge-density wave. For the sums over the Fermi surface, the phonons and their coupling were interpolated onto a much denser mesh.", "Spin fluctuations are left out, and if they are strong here they would lower the transition, or remove it."], "caution": "Some of these results are doubtful; see the notes after them.", "structure": {"cell": {"a": 3.282, "c": 19.213}, "sites": [["Sc", "4e", 0, 0, 0.4196], ["Mg", "4e", 0, 0, 0.1972], ["Cu", "2a", 0, 0, 0]], "relaxed_in": "r²SCAN", "starting_structure": "a calculated one from the Alexandria database"}, "values": {"electron_phonon_coupling_lambda": null, "superconducting_temperature_K": null}, "ground_state": {"method": "r²SCAN", "program": "dft", "energy_above_hull_meV_per_atom": 0, "magnetic_order": "none"}, "notes_on_the_results": {"notes": ["No value is given. Its phonons are real at the calculated wavevectors but come out imaginary between them, as they do in a crystal that is nearly unstable, or on a mesh that is too coarse. One such is 3.2i meV, which may be a real instability or the interpolation's fault. There were 2 runs, in which the phonons' mesh, the k-points and the Fermi surface's mesh stood for supercells of the following widths. At 15, 30 and 90 Å, some phonons came out imaginary between the calculated wavevectors, and λ was 0.69. At 19, 38 and 113 Å, some phonons came out imaginary between the calculated wavevectors. No larger mesh was tried, by our limits on a calculation's memory and time. The last run that gave numbers is the one at 15, 30 and 90 Å.", "The run's numbers follow all the same. They may be far off.", "Coupling: λ = 0.69, with 0.51 states per eV per atom at r²SCAN's Fermi level. The phonons that couple have a logarithmic mean of 4.9 meV and a root mean square of 11.2 meV, so λ⟨ω²⟩ = 87 meV². That product goes inversely as the mass of the atoms that move, so it weighs light atoms most, and compares the strength of scattering only between crystals of like masses. The highest phonon is 33.0 meV.", "Phonons under 3.7 meV give half of λ. Phonons this soft may be real, or too soft. In our test, r²SCAN gave Cd such phonons, and over twice its measured λ. By wavevector, the 12% of the zone that couples most strongly gives half. The three lowest of the 15 branches give 81%. By the atoms that move, Sc gives 0.14, Mg gives 0.06 and Cu gives 0.50.", "Transition: the isotropic Eliashberg equations give 1.2 K with an assumed repulsion of μ* = 0.13 at the phonons' root mean square energy, 1.6 K with 0.10 and 0.83 K with 0.16. McMillan's formula gives 1.5 K, and Allen and Dynes's 1.5 K.", "The anisotropic equations, which let the gap vary over the Fermi surface as it can in a clean crystal, and follow the density of states away from the Fermi level, give 2.8 K. At a quarter of that temperature, the middle 90% of the states at the Fermi level have gaps of 0.03 to 0.59 meV, a spread of 239% of their mean.", "The coupling makes the electrons 1 + λ = 1.69 times as heavy, and with that their heat capacity over the temperature is γ = 10.15 mJ/(mol K²) per formula unit. The bands alone give a plasma energy of E = 3.7 eV and a Fermi speed of v = 0.46 × 10⁶ m/s, in the mean over directions. Without defects, the London penetration depth is then ħc√(1 + λ)/E = 69 nm. Mitrović's fit gives a superconducting gap of Δ = 0.182 meV for the isotropic transition, and so a coherence length of ħv/(πΔ(1 + λ)) = 315 nm.", "With an eighth of the points on the mesh for the Fermi surface, λ comes out 6% lower, and the transition within 0.1 K. That is usually mostly the coarser mesh's own error, and no error bar. The full mesh's density of states is within 3% of the converged one. These numbers are from the run at 15, 30 and 90 Å. The phonons were calculated directly at none of the wavevectors that would double the primitive cell, so an instability there could be missed. The usual correction of the interpolated phonons, from a finer mesh of k-points, couldn't be had, so they are interpolated plainly, which can put λ a fifth or more off."]}, "run_times": {"this_property": ["r²SCAN single point, 2 runs (5 atoms): 7 s (100 k-points) and 9 s (1,125 k-points) on 4 vCPUs (Intel Xeon).", "r²SCAN relaxation (5 atoms, 400 k-points, 5 steps): 15 s on 4 vCPUs (Intel Xeon).", "r²SCAN DFPT electron–phonon coupling with its ground state, Boltzmann resistivity and Eliashberg equations (5 atoms, 200 k-points, 25-point q-mesh, 5,400-point fine k- and q-mesh): 23 min on 16 vCPUs (Intel Xeon).", "r²SCAN DFPT electron–phonon coupling with its ground state, Boltzmann resistivity and Eliashberg equations, completed despite an imaginary phonon (5 atoms, 392 k-points, 49-point q-mesh, 10,584-point fine k- and q-mesh): 1.7 h on 60 vCPUs (Intel Xeon).", "Together these used 110 vCPU-hours."]}}